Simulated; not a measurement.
{"formula": "SrCoP", "space_group": "P4/nmm", "property": "magnetocrystalline anisotropy and orbital moments", "method": {"name": "r²SCAN with spin–orbit coupling, in the projected form, by second variation, summed by tetrahedra", "program": "dft", "known_error": "On 20 ferromagnetic metals in our tests, given their measured structures and orders, it had the measured easy direction for 16 and the anisotropy constant within a factor of two for 10, but another order can reverse its sign. r²SCAN has no unique form for spins that can tilt. On 60 random magnets with small cells, in the DFT code but with smearing, older PAW data and coarser k-meshes, the spin–orbit part in its multicollinear form, which we trust less, differed from the projected form's by a median of 21%, and had the other sign for 6. In the projected form, second variation came within 10% of self-consistent runs for 56 of the 58 of those that had both."}, "notes": ["The anisotropy is for 0 K, and includes the dipolar energy. We haven't tested the orbital moments against measurements.", "The remaining notes are on the crystal's structure and ground state.", "r²SCAN puts the magnetic metals Cr, Fe and Co too low in energy beside many of their compounds, so one that has been made can seem unstable, most of all where that element is among its competing phases.", "r²SCAN+rVV10 can give a metal moments that are too large, or that the real one lacks, and can choose the wrong order."], "caution": "The crystal's structure or ground state is in some doubt; see the notes after the results.", "values": {"anisotropy_constant_MJ_per_m3": -0.24, "anisotropy_energy_meV_per_magnetic_atom": -0.098, "easy_plane_at_right_angles_to": "c", "direction_is_clear_of_the_k_point_error": true, "spin_magnetisation_T": 0.1, "orbital_moments_μB": {"spins along c": {"Co": 0.01}, "spins along a": {"Co": 0.007}}}, "structure": {"origin_choice": 2, "cell": {"a": 3.812, "c": 8.933}, "sites": [["Sr", "2c", 0.25, 0.25, 0.2941], ["Co", "2a", 0.75, 0.25, 0], ["P", "2c", 0.25, 0.25, 0.8744]], "relaxed_in": "r²SCAN+rVV10", "starting_structure": "a calculated one from the Alexandria database"}, "ground_state": {"method": "r²SCAN+rVV10", "program": "dft", "energy_above_hull_meV_per_atom": 79, "magnetic_order": "ferromagnetic", "kind_of_order_is_decided_in_this_method": false}, "notes_on_the_results": {"notes": ["Spin–orbit coupling is added to the collinear state by second variation. In r²SCAN the spin moments within atomic spheres are Co 0.61 μB.", "The spins lie in the plane at right angles to c. Along c they cost 0.098 meV per magnetic atom more, so K = −0.243 MJ/m³, to within about 0.015 from the k-points and how they are summed.", "In meV per magnetic atom, the energy along a less that along c is made of −0.092 from spin–orbit coupling in second variation with smearing, −0.002 from removing the smearing and −0.004 from the dipolar fields between the atoms (without a sample's shape). Half the change in each element's spin–orbit energy is Sr −0.006, Co −0.088, P +0.004. That splits what two elements cause together equally between them, and would add up to the first part if second order were exact.", "Orbital moments are means over a site's atoms, projected on orthogonalised (Löwdin) atomic orbitals, in second variation, and positive where parallel to the atom's spin.", "The anisotropy field 2|K|/M would be 6.2 T, but no field, magnetic hardness or energy product is given as a value where μ₀M is under 0.2 T.", "The dipolar part is summed over the spin density of the run without spin–orbit coupling. It leaves out each atom's field on itself, taking an atom to be all the points that lie nearest to it.", "In its projected form, r²SCAN sees the spin density only along the direction that is being tested, so a tilt of the spins away from that direction has no exchange field.", "The finest k-mesh has 3,456 points. The directions' energies are summed on it by tetrahedra, which have no smearing but converge more slowly with the k-mesh. The density, the spin and orbital moments and the elements' shares have a Gaussian smearing of 0.1 eV. The PAW data and the cutoff, of 561 eV, are the defaults of the DFT code.", "The remaining notes are on the crystal's structure and ground state.", "An estimate puts this formula's other structure higher. It rests on a stored DFT result in the DFT code's r²SCAN, shifted by a fit to the scale of the DFT code's r²SCAN+rVV10. Only the shift depends on a structure that a learned potential relaxed.", "The magnetic order is undecided, since the lowest states are too close to rank with confidence."]}, "run_times": {"this_property": ["r²SCAN single point (6 atoms, 432 k-points, spin-polarised): 59 s on 4 vCPUs (Intel Xeon).", "NumPy and SciPy, dipolar sum over the spin density: 9 s on 4 vCPUs (Intel Xeon).", "r²SCAN single point with force-theorem magnetic anisotropy, continued from the converged state (6 atoms, 432 k-points, 3,456-point k-mesh for the non-self-consistent bands, spin-polarised): 7.9 min on 4 vCPUs (Intel Xeon).", "Together these used 36 vCPU-minutes."]}}